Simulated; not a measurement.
{"formula": "Sc2Ir2GaAl3", "space_group": "Cm", "property": "electric field gradients and quadrupole couplings", "method": {"name": "r²SCAN", "program": "dft", "known_error": "These runs use's own PAW data, which differ from the ground state's."}, "notes": ["The gradients are for atoms at rest. Vzz is the tensor's principal value of largest size. A coupling is the size of eQVzz/h, for the isotope's tabulated quadrupole moment Q (Stone, IAEA, INDC(NDS)-0833, 2021). A site's number counts its element's sites in the structure's order.", "Spin–orbit coupling is left out, which can move the gradients at and beside Ir. In our tests it moved some heavy elements' by next to nothing, and Bi's in Bi₂Se₃ by over half."], "caution": "Some of these results are doubtful; see the notes after them.", "structure": {"cell": {"a": 9.559, "b": 4.113, "c": 6.959, "beta": 90.29}, "sites": [["Sc", "2a", 0, 0, 0], ["Sc", "2a", 0.1446, 0, 0.5064], ["Ir", "2a", 0.2812, 0, 0], ["Ir", "2a", 0.8577, 0, 0.5024], ["Ga", "2a", 0.4365, 0, 0.7031], ["Al", "2a", 0.4226, 0, 0.3067], ["Al", "2a", 0.7171, 0, 0.1998], ["Al", "2a", 0.7164, 0, 0.8055]], "relaxed_in": "r²SCAN", "starting_structure": "a calculated one from the Open Quantum Materials Database"}, "values": {"sites": {"Sc1": {"Vzz_1e21_V_per_m2": -5.78, "asymmetry": 0.65, "isotope": "45Sc", "quadrupole_coupling_size_MHz": 30.8, "highest_NQR_line_MHz": 6.3}, "Sc2": {"Vzz_1e21_V_per_m2": -5.17, "asymmetry": 0.9, "isotope": "45Sc", "quadrupole_coupling_size_MHz": 27.5, "highest_NQR_line_MHz": 5.38}, "Ir1": {"Vzz_1e21_V_per_m2": -7.66, "asymmetry": 0.53, "Vzz_axis": "along b", "isotope": "191Ir", "quadrupole_coupling_size_MHz": 151, "highest_NQR_line_MHz": 79.1}, "Ir2": {"Vzz_1e21_V_per_m2": -6.74, "asymmetry": 0.87, "Vzz_axis": "along b", "isotope": "191Ir", "quadrupole_coupling_size_MHz": 133, "highest_NQR_line_MHz": 74.4}, "Ga": {"Vzz_1e21_V_per_m2": 4.56, "asymmetry": 0.11, "isotope": "69Ga", "quadrupole_coupling_size_MHz": 18.9, "highest_NQR_line_MHz": 9.44}, "Al1": {"Vzz_1e21_V_per_m2": 2.08, "asymmetry": 0.06, "isotope": "27Al", "quadrupole_coupling_size_MHz": 7.37, "highest_NQR_line_MHz": 2.21}, "Al2": {"Vzz_1e21_V_per_m2": 2.23, "asymmetry": 0.47, "isotope": "27Al", "quadrupole_coupling_size_MHz": 7.91, "highest_NQR_line_MHz": 2.28}, "Al3": {"Vzz_1e21_V_per_m2": 2.42, "asymmetry": 0.25, "isotope": "27Al", "quadrupole_coupling_size_MHz": 8.58, "highest_NQR_line_MHz": 2.54}}}, "ground_state": {"method": "r²SCAN", "program": "dft", "energy_above_hull_meV_per_atom": 84, "magnetic_order": "none"}, "notes_on_the_results": {"notes": ["By Löwdin's projections in the DFT code, Ir1's d orbitals hold 8.22 electrons, and dxy + dx²−y² − (dxz + dyz)/2 − dz² is −0.01, with z along the axis of Vzz; Ir2's d orbitals hold 8.21 electrons, and dxy + dx²−y² − (dxz + dyz)/2 − dz² is +0.01, with z along the axis of Vzz. These counts move charge from anions to cations, so they compare only between sites with like neighbours, and to about 0.03 electron. A positive imbalance makes Vzz more positive, but uneven p orbitals, which aren't counted, often outweigh it.", "The gradient at Ir1 and Ir2 is less sure than the known error says.", "At Sc1, Sc2, Ga, Al1, Al2 and Al3, a coarser mesh of k-points may change the gradient by up to a quarter, or by 0.04 × 10²¹ V/m² where it is small.", "Where the asymmetry is near 1, Vzz's sign and axis say little."]}, "run_times": {"this_property": ["r²SCAN single point with electric field gradients (8 atoms, 2,916 k-points): 5.2 min on 4 vCPUs (Intel Xeon).", "r²SCAN single point with electric field gradients on a coarser k-mesh as a check (8 atoms, 1,470 k-points): 85 s on 4 vCPUs (Intel Xeon).", "r²SCAN single point (8 atoms, 720 k-points): 12 s on 16 vCPUs (AMD EPYC).", "Together these used 30 vCPU-minutes."]}}